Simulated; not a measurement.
{"material": "amorphous W₇₈Ca₂₂", "nominal_atomic_percent": {"Ca": 22.0, "W": 78.0}, "how_its_cells_were_made": "The learned potential PET-MAD-S 1.6 cooled 6 melts of about 100 atoms (starting temperature 3000 to 3400 K) at 33 to 38 K/ps, with its pressure corrected to DFT's, to 45% of their starting temperature, and then to 300 K in a few ps. VASP, in r²SCAN at one k-point, without spin, then relaxed each glass's atoms and volume at 0 K. So fast a quench leaves more disorder than a real glass has, and the composition may really crystallise or unmix.", "caution": "Some of these results are doubtful; see the notes after them.", "cell": "Number 2 of 6. One cell's values scatter about the glass's.", "atoms_in_the_cell": {"Ca": 22, "W": 78}, "structure": {"method": "A learned potential's quench, relaxed in r²SCAN by VASP.", "cubic_cell_side_angstrom": 13.155, "positions_angstrom": {"Ca": [[3.5, 0.67, 2.26], [2.09, 2.41, 11.65], [10.46, 10.35, 3.81], [2.18, 6.12, 11.97], [4.36, 4.18, 1.55], [7.81, 12.16, 2.05], [1.87, 11.6, 12.62], [6.07, 1.49, 12.48], [0.61, 10.52, 2.5], [8.02, 4.75, 12.81], [11.17, 6.01, 2.38], [7.93, 7.8, 2.47], [2.03, 7.01, 2.75], [11.72, 4.07, 12.11], [8.92, 9.68, 11.78], [4.51, 10.34, 2.59], [9.61, 2.49, 2.02], [11.62, 0.29, 12.52], [0.3, 2.95, 2.59], [12.16, 8.24, 12.66], [5.46, 7.54, 12.72], [5.33, 11.16, 11.85]], "W": [[4.28, 6.05, 7.06], [3.41, 13.14, 9.9], [0.07, 5.14, 9.54], [2.16, 1.72, 8.13], [11.06, 1.18, 4.6], [5.14, 4.44, 11.07], [10.72, 3.8, 4.85], [6.93, 4.49, 3.36], [8.8, 8.82, 8.65], [4.83, 6.62, 9.67], [8.78, 0.39, 7.94], [11.51, 4.5, 7.4], [4.94, 2.59, 4.53], [6.58, 12.19, 6.9], [13.14, 2.74, 5.82], [0.84, 0.05, 9.79], [8.7, 3.62, 7.31], [10.98, 12.25, 6.47], [4.7, 2.22, 9.42], [6.99, 10.1, 4.76], [6.36, 9.25, 7.07], [11.46, 0.25, 9.18], [8.14, 2.43, 4.8], [8.7, 5.45, 5.08], [8.56, 13.07, 5.2], [6.13, 0.14, 9.41], [13.04, 5.33, 5.08], [1.44, 4.52, 7.33], [12.53, 11.02, 10.71], [2.09, 6.95, 5.88], [7.61, 6.8, 10.23], [8.88, 0.13, 10.45], [7.24, 6.63, 7.7], [10.32, 2.56, 9.59], [10.94, 6.8, 5.27], [10.79, 6.34, 10.08], [6.59, 1.87, 7.02], [12.79, 11.13, 8.27], [6.12, 4.38, 8.69], [3.49, 8.75, 10.35], [10.16, 11.13, 9.09], [0.72, 8.68, 10.13], [3.68, 8.86, 7.67], [6.42, 4.43, 6.03], [0.0, 10.96, 5.56], [2.36, 4.38, 4.84], [12.73, 6.84, 7.56], [4.31, 0.48, 7.07], [0.1, 0.38, 6.91], [2.5, 12.35, 4.86], [4.09, 3.36, 6.93], [8.81, 4.65, 9.71], [3.19, 4.39, 9.37], [13.03, 8.26, 5.03], [2.29, 11.84, 7.35], [5.94, 0.05, 4.56], [6.58, 1.9, 2.79], [0.23, 0.14, 4.22], [7.54, 2.33, 9.75], [11.11, 9.32, 6.75], [9.91, 6.59, 7.75], [2.18, 10.83, 9.75], [11.47, 8.7, 9.3], [4.58, 5.61, 4.41], [4.54, 10.96, 5.77], [1.01, 9.06, 7.54], [12.94, 2.54, 8.92], [7.5, 11.13, 9.24], [4.75, 11.08, 8.69], [2.17, 6.79, 8.8], [8.79, 10.79, 6.69], [2.36, 1.81, 5.24], [8.8, 8.24, 5.75], [2.27, 9.63, 5.16], [4.41, 8.31, 5.01], [10.76, 1.89, 7.01], [6.61, 7.03, 5.1], [6.14, 8.88, 9.7]]}}, "density": {"method": "The volume that VASP's r²SCAN gave after the learned potential's quench.", "known_error": "Against 31 measured amorphous metals it was 3% high on average, and its root-mean-square error in a change was 9%.", "g_per_cm3": 11.1}, "resistivity": {"method": "Calculated by the Kubo–Greenwood formula, in r²SCAN without spin, by our plane-wave PAW DFT code, at 500 eV on a shifted 3×3×3 mesh. The formula's delta function is broadened to a half-width of 0.1 eV at 1/e of its height. The conductivity is averaged over the axes. The structure is VASP's relaxed one, with no thermal motion, so the temperature enters only by the Fermi function. Spin–orbit coupling, localisation beyond the cell, and a real sample's impurities, voids and surfaces are left out.", "known_error": "It narrowly missed our bar on 93 measured amorphous metals with under 40% of Mn, Fe and Co. It was about 10% low on average, and the root-mean-square error of the logarithm was 26% (32% among films), against 53% for one constant. By a split made afterwards, the 71 that are based on transition metals give 21% against 28%, with 83% of clearly different pairs in the right order, where our bar is 85%. All ten that measure over 300 µΩ cm came out at 0.4 to 0.7 of that. Only one of the 93 held nitrogen, and none was a boride or phosphide of an early transition metal.", "at_300_k_microohm_cm": 177.0, "at_other_broadenings_microohm_cm": {"0.05 eV": 190.0, "0.2 eV": 168.0, "0.4 eV": 164.0}, "notes_on_the_results": {"cautions": ["Among the checked alloys that were calculated at 100 to 200 µΩ cm, one constant did as well as this method (22%), so a small difference from another such alloy may not be real."]}}, "density_of_states": {"method": "Our sums over the same levels, in r²SCAN without spin, by our plane-wave PAW DFT code, each broadened by exp(−x²/s²) with s = 0.15 eV, and counting both spins.", "known_error": "It wasn't checked against measurements. A measured Sommerfeld coefficient is larger than the bare one, by the electrons' coupling to vibrations and spins.", "at_the_fermi_level_per_ev_and_atom": 0.76}, "notes_on_the_results": {"caution": ["Some or all of this alloy's cells have partly unmixed, into domains about as wide as a cell. So the values can depend on the cell's size, and needn't be a uniform glass's."]}, "run_times": ["r²SCAN ground state and Kubo–Greenwood sums in our DFT code (100 atoms): 463 s on 16 vCPUs (AMD EPYC)."]}